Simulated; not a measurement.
{"formula": "Eu(OH)F", "space_group": "C2/m", "property": "band gap", "method": {"name": "HSE06, without phonons or spin–orbit coupling", "program": "our DFT code", "known_error": "In our tests on three rock-salt chalcogenides of divalent europium, HSE06's gap was 1 to 1.5 eV narrower than the measured one, and we have no test on its other compounds."}, "notes": ["The least direct gap is taken within one spin.", "With divalent europium this gap depends on the code: VASP's is usually about 0.3 eV narrower than our DFT code's.", "HSE06 with spin–orbit coupling isn't set up here for magnets.", "Coordinates of k are in the reciprocal axes of the conventional cell.", "The remaining notes are on the crystal's structure and ground state.", "r²SCAN can make the volume of a compound of divalent Eu 5% too small.", "r²SCAN puts europium's filled 4f states too high, so the real gap may be much wider than r²SCAN's.", "r²SCAN can choose the wrong magnetic order, or give one to a crystal that really has none."], "caution": "The crystal's structure or ground state is in some doubt; see the notes after the results.", "structure": {"cell": {"a": 8.681, "b": 3.972, "c": 6.653, "beta": 104.7}, "sites": [["Eu", "4i", 0.189, 0, 0.2349], ["O", "4i", 0.3732, 0, 0.5949], ["H", "4i", 0.4874, 0, 0.6215], ["F", "4i", 0.1229, 0, 0.8539]], "relaxed_in": "r²SCAN", "starting_structure": "a calculated one from the Open Quantum Materials Database"}, "values": {"band_gap_eV": 1.84, "gap_type": "indirect", "valence_top_at": "zone-boundary point k = (0.5, 0.5, −0.5)", "conduction_bottom_at": "Γ", "least_direct_gap_eV": 1.92, "least_direct_gap_at": "Γ", "band_gap_with_spin_orbit_eV": null}, "ground_state": {"method": "r²SCAN", "program": "our DFT code", "energy_above_hull_meV_per_atom": 94, "band_gap_eV": 0.16, "magnetic_order": "ferromagnetic"}, "notes_on_the_results": {"notes": ["Both edges belong to the majority spin.", "The remaining notes are on the crystal's structure and ground state.", "Another structure of this formula, one from OQMD in space group P6_3mc, lies 18 meV per atom below the crystal.", "Going by its formulas, the lowest mixture of competing phases holds more trivalent Eu than the crystal does. r²SCAN binds that ion too weakly, and so puts the crystal too low against that mixture."]}, "run_times": {"this_property": ["Our DFT code, HSE06 single point with band energies (8 atoms, 72 k-points, bands at 3 k-points, spin-polarised): 22 s on 16 vCPUs (Intel Xeon)."]}}